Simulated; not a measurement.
{"formula": "AuV3O9", "space_group": "C2/c", "property": "Bader charges", "method": {"name": "r²SCAN, with Bader's analysis of the density", "program": "our DFT code", "known_error": "In our tests on over 100 crystals, our DFT code's and VASP's mean charges of an element differed by 0.01 e in the median, and by about 0.3 e at most, in perchlorates, where our DFT code's match a calculation with all the electrons."}, "notes": ["Sites are numbered by element in the order of the structure's list, and are given only where an element's atoms differ by 0.05 e or more.", "A Bader charge is not an oxidation state: in a salt it's usually smaller, and in an alloy it also counts how the atoms share the space.", "Our own script averages the atoms' charges, and gives any maximum of the density on a bond between two like atoms of a non-metal or metalloid to those atoms.", "The values leave out spin–orbit coupling.", "The remaining notes are on the crystal's structure and ground state.", "In our tests on compounds of Rh, Ir, Pd, Pt or Au with oxygen or a halogen, the gap in r²SCAN was typically 30 to 50% narrower than HSE06's, which may itself be too wide.", "With spin–orbit coupling a gap in r²SCAN is usually too narrow, so it needn't be nearer the real one than the gap without."], "structure": {"cell": {"a": 13.985, "b": 7.355, "c": 9.844, "beta": 122.24}, "sites": [["Au", "4c", 0.25, 0.25, 0], ["V", "4e", 0, 0.5008, 0.25], ["V", "8f", 0.102, 0.1388, 0.1592], ["O", "4a", 0, 0, 0], ["O", "8f", 0.049, 0.3644, 0.1568], ["O", "8f", 0.1024, 0.3692, 0.8965], ["O", "8f", 0.1334, 0.05, 0.3252], ["O", "8f", 0.2284, 0.1524, 0.1687]], "relaxed_in": "r²SCAN", "starting_structure": "a calculated one from the Alexandria database"}, "values": {"mean_charges_e": {"Au": 1.44, "V": 2.28, "O": -0.92}, "charges_of_unlike_sites_e": {"O1": -1.06, "O2": -1.02, "O3": -0.91, "O4": -0.79, "O5": -0.89}, "mean_basin_volumes_Å3": {"Au": 16.8, "V": 7.8, "O": 17.5}}, "ground_state": {"method": "r²SCAN", "program": "our DFT code", "energy_above_hull_meV_per_atom": 46, "magnetic_order": "none"}, "notes_on_the_results": {"notes": ["The basins leave out 8% of the cell, where the density is under 0.001 electrons per bohr³."]}, "run_times": {"this_property": ["Our DFT code, r²SCAN single point with Bader charges (26 atoms, 100 k-points): 19 s on 16 vCPUs (AMD EPYC)."]}}